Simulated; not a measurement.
{"series": "on amorphous SiO₂ with 4.1 OH per nm²: first AlL₃ binds at O–H and loses L as HL; and in this step the grafted group loses L as HL to another O–H", "what_changes": "the ligand L", "about": "These values are gathered from the members' own records, and the series may have further members that aren't given here. A pair of members is compared in the methods that have both. The methods disagree on it if two put it in opposite orders, each by more than any stated margin, and it's otherwise too close to tell if one is within that margin. Signs are counted likewise. A percentage is null where the mean size is within the margin. Agreement between methods doesn't show that they're right.", "quantities": [{"quantity": "the barrier from the lowest earlier minimum on the surface to the saddle, in eV", "methods_and_checks": ["Plane-wave PAW DFT on slabs in the DFT code, with no zero-point terms. A learned potential proposed the structures, r²SCAN+rVV10 converged them, and any other method is a single point on those. This sort of step missed our check against measurements. Against 4 measured apparent activation energies, of silanes with silica's OH and of water with Al–CH₃, with zero-point terms added, r²SCAN+rVV10 was off by 0.27 eV on average (31% of their mean size), and too low in 2. On the same structures the error was 0.26 eV (30%) in HSE06-D3(BJ), 0.28 eV (33%) in rev-vdW-DF2, 0.48 eV (56%) in RPBE. Of 5 differences over 0.3 eV between those cases, r²SCAN+rVV10 had the right sign in 3, and was off by 0.45 eV (55%) on average. One reference was measured in supercritical CO₂, and one is our slope through two measured rates. No barrier of a metal precursor, or on a nitride, was checked. As a rough test of energies, one molecule's ligand exchanges in r²SCAN+rVV10 released this share of a whole cycle's measured heat, which includes the film's condensation: 72% for Al₂O₃. RPBE has no dispersion term, so can put a state that dispersion binds, as it does a large adsorbed molecule, far too high. The methods' agreement is therefore also counted without it. A value “on a cluster” is a hybrid's on the slab, corrected to the named method on a cluster that is cut from it, and so isn't independent of that hybrid's."], "members": [{"member": "Br", "note": "Its own record lists a doubt. Its first exchange was kept to paired silanols, and so may be at another site than that exchange's own record has. It lies at whichever site of one amorphous patch its own search chose, so a difference from another member can be that of their sites.", "r²SCAN+rVV10": 1.36, "CCSD(T) on a cluster": 1.35, "HSE06-D3(BJ)": 1.4, "rev-vdW-DF2": 1.26, "RPBE": 1.24, "ωB97M-V": 1.36}, {"member": "Cl", "note": "Its own record lists a doubt. Its first exchange was kept to paired silanols, and so may be at another site than that exchange's own record has. It lies at whichever site of one amorphous patch its own search chose, so a difference from another member can be that of their sites.", "r²SCAN+rVV10": 1.35, "CCSD(T) on a cluster": 1.33, "HSE06-D3(BJ)": 1.37, "rev-vdW-DF2": 1.26, "RPBE": 1.24, "ωB97M-V": 1.34}, {"member": "Et", "note": "Its own record lists a doubt. Its first exchange was kept to paired silanols, and so may be at another site than that exchange's own record has. Its path starts with a bond already parted, so its barrier may be only a later part's. It lies at whichever site of one amorphous patch its own search chose, so a difference from another member can be that of their sites.", "r²SCAN+rVV10": 0.54, "CCSD(T) on a cluster": 0.62, "HSE06-D3(BJ)": 0.56, "rev-vdW-DF2": 0.49, "RPBE": 0.62, "ωB97M-V": 0.6}, {"member": "Me", "note": "Its own record lists a doubt. Its first exchange was kept to paired silanols, and so may be at another site than that exchange's own record has. Its path starts with a bond already parted, so its barrier may be only a later part's. It lies at whichever site of one amorphous patch its own search chose, so a difference from another member can be that of their sites.", "r²SCAN+rVV10": 0.57, "CCSD(T) on a cluster": 0.69, "HSE06-D3(BJ)": 0.61, "rev-vdW-DF2": 0.55, "RPBE": 0.64, "ωB97M-V": 0.67}], "agreement": {"margin": 0.03, "all methods but CCSD(T) on a cluster and RPBE": {"on_each_member's_sign": {"agree": 4, "disagree": 0}, "on_each_pair's_order": {"agree": 4, "disagree": 0, "too_close_to_tell": 2}}, "all methods": {"on_each_member's_sign": {"agree": 4, "disagree": 0}, "on_each_pair's_order": {"agree": 4, "disagree": 0, "too_close_to_tell": 2}}, "HSE06-D3(BJ) against r²SCAN+rVV10": {"on_each_member's_sign": {"agree": 4, "disagree": 0}, "on_each_pair's_order": {"agree": 4, "disagree": 0, "too_close_to_tell": 2}, "mean_difference": 0.03, "mean_absolute_difference_as_percent_of_the_mean_size": 3.1, "mean_absolute_difference_in_changes_between_members_as_percent_of_their_mean_size": 2.5}, "rev-vdW-DF2 against r²SCAN+rVV10": {"on_each_member's_sign": {"agree": 4, "disagree": 0}, "on_each_pair's_order": {"agree": 4, "disagree": 0, "too_close_to_tell": 2}, "mean_difference": -0.065, "mean_absolute_difference_as_percent_of_the_mean_size": 6.8, "mean_absolute_difference_in_changes_between_members_as_percent_of_their_mean_size": 8.6}, "ωB97M-V against r²SCAN+rVV10": {"on_each_member's_sign": {"agree": 4, "disagree": 0}, "on_each_pair's_order": {"agree": 4, "disagree": 0, "too_close_to_tell": 2}, "mean_difference": 0.0375, "mean_absolute_difference_as_percent_of_the_mean_size": 4.5, "mean_absolute_difference_in_changes_between_members_as_percent_of_their_mean_size": 12.0}, "CCSD(T) on a cluster against r²SCAN+rVV10": {"on_each_member's_sign": {"agree": 4, "disagree": 0}, "on_each_pair's_order": {"agree": 4, "disagree": 0, "too_close_to_tell": 2}, "mean_difference": 0.0425, "mean_absolute_difference_as_percent_of_the_mean_size": 6.0, "mean_absolute_difference_in_changes_between_members_as_percent_of_their_mean_size": 15.7}, "RPBE against r²SCAN+rVV10": {"on_each_member's_sign": {"agree": 4, "disagree": 0}, "on_each_pair's_order": {"agree": 4, "disagree": 0, "too_close_to_tell": 2}, "mean_difference": -0.02, "mean_absolute_difference_as_percent_of_the_mean_size": 9.9, "mean_absolute_difference_in_changes_between_members_as_percent_of_their_mean_size": 24.1}}}, {"quantity": "the largest rise on the whole way from the reactants to the products, any desorption included, in eV", "methods_and_checks": ["Plane-wave PAW DFT on slabs in the DFT code, with no zero-point terms. A learned potential proposed the structures, r²SCAN+rVV10 converged them, and any other method is a single point on those. This sort of step missed our check against measurements. Against 4 measured apparent activation energies, of silanes with silica's OH and of water with Al–CH₃, with zero-point terms added, r²SCAN+rVV10 was off by 0.27 eV on average (31% of their mean size), and too low in 2. On the same structures the error was 0.26 eV (30%) in HSE06-D3(BJ), 0.28 eV (33%) in rev-vdW-DF2, 0.48 eV (56%) in RPBE. Of 5 differences over 0.3 eV between those cases, r²SCAN+rVV10 had the right sign in 3, and was off by 0.45 eV (55%) on average. One reference was measured in supercritical CO₂, and one is our slope through two measured rates. No barrier of a metal precursor, or on a nitride, was checked. As a rough test of energies, one molecule's ligand exchanges in r²SCAN+rVV10 released this share of a whole cycle's measured heat, which includes the film's condensation: 72% for Al₂O₃. RPBE has no dispersion term, so can put a state that dispersion binds, as it does a large adsorbed molecule, far too high. The methods' agreement is therefore also counted without it. A value “on a cluster” is a hybrid's on the slab, corrected to the named method on a cluster that is cut from it, and so isn't independent of that hybrid's."], "members": [{"member": "Br", "note": "Its own record lists a doubt. Its first exchange was kept to paired silanols, and so may be at another site than that exchange's own record has. It lies at whichever site of one amorphous patch its own search chose, so a difference from another member can be that of their sites.", "r²SCAN+rVV10": 1.85, "CCSD(T) on a cluster": 1.76, "HSE06-D3(BJ)": 1.88, "rev-vdW-DF2": 1.66, "RPBE": 1.3, "ωB97M-V": 1.77}, {"member": "Cl", "note": "Its own record lists a doubt. Its first exchange was kept to paired silanols, and so may be at another site than that exchange's own record has. It lies at whichever site of one amorphous patch its own search chose, so a difference from another member can be that of their sites.", "r²SCAN+rVV10": 1.88, "CCSD(T) on a cluster": 1.78, "HSE06-D3(BJ)": 1.88, "rev-vdW-DF2": 1.7, "RPBE": 1.41, "ωB97M-V": 1.8}, {"member": "Et", "note": "Its own record lists a doubt. Its first exchange was kept to paired silanols, and so may be at another site than that exchange's own record has. Its path starts with a bond already parted, so its barrier may be only a later part's. It lies at whichever site of one amorphous patch its own search chose, so a difference from another member can be that of their sites.", "r²SCAN+rVV10": 0.54, "CCSD(T) on a cluster": 0.62, "HSE06-D3(BJ)": 0.56, "rev-vdW-DF2": 0.49, "RPBE": 0.62, "ωB97M-V": 0.6}, {"member": "Me", "note": "Its own record lists a doubt. Its first exchange was kept to paired silanols, and so may be at another site than that exchange's own record has. Its path starts with a bond already parted, so its barrier may be only a later part's. It lies at whichever site of one amorphous patch its own search chose, so a difference from another member can be that of their sites.", "r²SCAN+rVV10": 0.57, "CCSD(T) on a cluster": 0.69, "HSE06-D3(BJ)": 0.61, "rev-vdW-DF2": 0.55, "RPBE": 0.64, "ωB97M-V": 0.67}], "agreement": {"margin": 0.03, "all methods but CCSD(T) on a cluster and RPBE": {"on_each_member's_sign": {"agree": 4, "disagree": 0}, "on_each_pair's_order": {"agree": 4, "disagree": 0, "too_close_to_tell": 2}}, "all methods": {"on_each_member's_sign": {"agree": 4, "disagree": 0}, "on_each_pair's_order": {"agree": 4, "disagree": 0, "too_close_to_tell": 2}}, "HSE06-D3(BJ) against r²SCAN+rVV10": {"on_each_member's_sign": {"agree": 4, "disagree": 0}, "on_each_pair's_order": {"agree": 4, "disagree": 0, "too_close_to_tell": 2}, "mean_difference": 0.0225, "mean_absolute_difference_as_percent_of_the_mean_size": 1.9, "mean_absolute_difference_in_changes_between_members_as_percent_of_their_mean_size": 2.5}, "rev-vdW-DF2 against r²SCAN+rVV10": {"on_each_member's_sign": {"agree": 4, "disagree": 0}, "on_each_pair's_order": {"agree": 4, "disagree": 0, "too_close_to_tell": 2}, "mean_difference": -0.11, "mean_absolute_difference_as_percent_of_the_mean_size": 9.1, "mean_absolute_difference_in_changes_between_members_as_percent_of_their_mean_size": 12.1}, "ωB97M-V against r²SCAN+rVV10": {"on_each_member's_sign": {"agree": 4, "disagree": 0}, "on_each_pair's_order": {"agree": 4, "disagree": 0, "too_close_to_tell": 2}, "mean_difference": 0.0, "mean_absolute_difference_as_percent_of_the_mean_size": 6.6, "mean_absolute_difference_in_changes_between_members_as_percent_of_their_mean_size": 12.8}, "CCSD(T) on a cluster against r²SCAN+rVV10": {"on_each_member's_sign": {"agree": 4, "disagree": 0}, "on_each_pair's_order": {"agree": 4, "disagree": 0, "too_close_to_tell": 2}, "mean_difference": 0.0025, "mean_absolute_difference_as_percent_of_the_mean_size": 8.1, "mean_absolute_difference_in_changes_between_members_as_percent_of_their_mean_size": 15.7}, "RPBE against r²SCAN+rVV10": {"on_each_member's_sign": {"agree": 4, "disagree": 0}, "on_each_pair's_order": {"agree": 4, "disagree": 0, "too_close_to_tell": 2}, "mean_difference": -0.217, "mean_absolute_difference_as_percent_of_the_mean_size": 24.2, "mean_absolute_difference_in_changes_between_members_as_percent_of_their_mean_size": 45.8}}}, {"quantity": "the reaction energy, in eV", "methods_and_checks": ["Plane-wave PAW DFT on slabs in the DFT code, with no zero-point terms. A learned potential proposed the structures, r²SCAN+rVV10 converged them, and any other method is a single point on those. This sort of step missed our check against measurements. Against 4 measured apparent activation energies, of silanes with silica's OH and of water with Al–CH₃, with zero-point terms added, r²SCAN+rVV10 was off by 0.27 eV on average (31% of their mean size), and too low in 2. On the same structures the error was 0.26 eV (30%) in HSE06-D3(BJ), 0.28 eV (33%) in rev-vdW-DF2, 0.48 eV (56%) in RPBE. Of 5 differences over 0.3 eV between those cases, r²SCAN+rVV10 had the right sign in 3, and was off by 0.45 eV (55%) on average. One reference was measured in supercritical CO₂, and one is our slope through two measured rates. No barrier of a metal precursor, or on a nitride, was checked. As a rough test of energies, one molecule's ligand exchanges in r²SCAN+rVV10 released this share of a whole cycle's measured heat, which includes the film's condensation: 72% for Al₂O₃. RPBE has no dispersion term, so can put a state that dispersion binds, as it does a large adsorbed molecule, far too high. The methods' agreement is therefore also counted without it. A value “on a cluster” is a hybrid's on the slab, corrected to the named method on a cluster that is cut from it, and so isn't independent of that hybrid's."], "members": [{"member": "Br", "note": "Its own record lists a doubt. Its first exchange was kept to paired silanols, and so may be at another site than that exchange's own record has. It lies at whichever site of one amorphous patch its own search chose, so a difference from another member can be that of their sites.", "r²SCAN+rVV10": 1.42, "HSE06-D3(BJ)": 1.53, "rev-vdW-DF2": 1.32, "RPBE": 1.25, "ωB97M-V": 1.32}, {"member": "Cl", "note": "Its own record lists a doubt. Its first exchange was kept to paired silanols, and so may be at another site than that exchange's own record has. It lies at whichever site of one amorphous patch its own search chose, so a difference from another member can be that of their sites.", "r²SCAN+rVV10": 1.45, "HSE06-D3(BJ)": 1.52, "rev-vdW-DF2": 1.37, "RPBE": 1.29, "ωB97M-V": 1.35}, {"member": "Et", "note": "Its own record lists a doubt. Its first exchange was kept to paired silanols, and so may be at another site than that exchange's own record has. Its path starts with a bond already parted, so its barrier may be only a later part's. It lies at whichever site of one amorphous patch its own search chose, so a difference from another member can be that of their sites.", "r²SCAN+rVV10": -0.65, "CCSD(T) on a cluster": -0.71, "HSE06-D3(BJ)": -0.61, "rev-vdW-DF2": -0.73, "RPBE": -1.28, "ωB97M-V": -0.66}, {"member": "Me", "note": "Its own record lists a doubt. Its first exchange was kept to paired silanols, and so may be at another site than that exchange's own record has. Its path starts with a bond already parted, so its barrier may be only a later part's. It lies at whichever site of one amorphous patch its own search chose, so a difference from another member can be that of their sites.", "r²SCAN+rVV10": -0.65, "CCSD(T) on a cluster": -0.71, "HSE06-D3(BJ)": -0.6, "rev-vdW-DF2": -0.71, "RPBE": -1.0, "ωB97M-V": -0.67}], "agreement": {"margin": 0.03, "all methods but RPBE and CCSD(T) on a cluster": {"on_each_member's_sign": {"agree": 4, "disagree": 0}, "on_each_pair's_order": {"agree": 4, "disagree": 0, "too_close_to_tell": 2}}, "all methods": {"on_each_member's_sign": {"agree": 4, "disagree": 0}, "on_each_pair's_order": {"agree": 4, "disagree": 0, "too_close_to_tell": 2}}, "HSE06-D3(BJ) against r²SCAN+rVV10": {"on_each_member's_sign": {"agree": 4, "disagree": 0}, "on_each_pair's_order": {"agree": 4, "disagree": 0, "too_close_to_tell": 2}, "mean_difference": 0.0675, "mean_absolute_difference_as_percent_of_the_mean_size": 6.5, "mean_absolute_difference_in_changes_between_members_as_percent_of_their_mean_size": 2.7}, "rev-vdW-DF2 against r²SCAN+rVV10": {"on_each_member's_sign": {"agree": 4, "disagree": 0}, "on_each_pair's_order": {"agree": 4, "disagree": 0, "too_close_to_tell": 2}, "mean_difference": -0.08, "mean_absolute_difference_as_percent_of_the_mean_size": 7.7, "mean_absolute_difference_in_changes_between_members_as_percent_of_their_mean_size": 1.4}, "ωB97M-V against r²SCAN+rVV10": {"on_each_member's_sign": {"agree": 4, "disagree": 0}, "on_each_pair's_order": {"agree": 4, "disagree": 0, "too_close_to_tell": 2}, "mean_difference": -0.0575, "mean_absolute_difference_as_percent_of_the_mean_size": 5.5, "mean_absolute_difference_in_changes_between_members_as_percent_of_their_mean_size": 4.2}, "RPBE against r²SCAN+rVV10": {"on_each_member's_sign": {"agree": 4, "disagree": 0}, "on_each_pair's_order": {"agree": 4, "disagree": 0, "too_close_to_tell": 2}, "mean_difference": -0.327, "mean_absolute_difference_as_percent_of_the_mean_size": 31.4, "mean_absolute_difference_in_changes_between_members_as_percent_of_their_mean_size": 19.0}, "CCSD(T) on a cluster against r²SCAN+rVV10": {"on_each_member's_sign": {"agree": 2, "disagree": 0}, "on_each_pair's_order": {"agree": 0, "disagree": 0, "too_close_to_tell": 1}, "mean_difference": -0.06, "mean_absolute_difference_as_percent_of_the_mean_size": 9.2, "mean_absolute_difference_in_changes_between_members_as_percent_of_their_mean_size": null}}}]}